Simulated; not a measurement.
{"formula": "TiTaN2", "space_group": "P4/mmm", "property": "core-level shift in X-ray photoemission", "of": {"line": "N 1s", "reference": "TiN, in space group 225"}, "method": {"name": "r²SCAN without spin–orbit coupling, with a core electron lifted to the Fermi level on one atom in a supercell of 64 atoms, and the valence electrons relaxed (ΔSCF). Our own script subtracts the reference crystal's result", "program": "VASP 6.6.1", "known_error": "In our tests on 43 lines of metals it missed the measured shifts by 0.3 eV on average, and Pd's and Pt's in intermetallics were about 0.6 too high."}, "notes": ["The sites of N are numbered as the structure lists them, and a value without a site is the mean over its atoms.", "A positive shift is a higher binding energy than the reference's. The initial-state part is from the level's depth in the ground state, and the screening part is positive where the hole is screened less well than in the reference. Satellites, vibrations and surfaces are left out.", "The level's depth is from the crystal's own cell, and the screening part from two runs of the supercell with the same settings, with the hole and without. There the hole's atom is a species of its own, and the others may have softer PAW files.", "The reference was calculated at its measured structure."], "structure": {"cell": {"a": 3.061, "c": 4.31}, "sites": [["Ti", "1a", 0, 0, 0], ["Ta", "1d", 0.5, 0.5, 0.5], ["N", "1b", 0, 0, 0.5], ["N", "1c", 0.5, 0.5, 0]], "relaxed_in": "r²SCAN", "starting_structure": "an ordered model of a disordered alloy, made by putting other elements into a structure from the Materials Project or the Crystallography Open Database and relaxing it with the learned potential PET-OMat"}, "values": {"binding_energy_from_the_fermi_level_eV": 397.9, "binding_energy_shift_eV": 0.73, "initial_state_part_eV": 0.72, "screening_part_eV": 0.01, "binding_energy_from_the_fermi_level_by_site_eV": {"N1": 398.13, "N2": 397.68}, "binding_energy_shift_by_site_eV": {"N1": 0.96, "N2": 0.5}, "initial_state_part_by_site_eV": {"N1": 0.91, "N2": 0.53}, "screening_part_by_site_eV": {"N1": 0.05, "N2": -0.02}, "counted_from": "the Fermi level", "reference_counted_from": "the Fermi level"}, "ground_state": {"method": "r²SCAN", "program": "our DFT code", "energy_above_hull_meV_per_atom": 154, "magnetic_order": "none"}, "run_times": {"this_property": ["VASP, r²SCAN ground state with its core levels, 2 runs: 46 s (2 atoms, 22×22×22 k-mesh) and 53 s (4 atoms, 4,950 k-points) on 16 vCPUs (AMD EPYC).", "VASP, r²SCAN ΔSCF core-level binding energy from a ground state and a core-hole run, 3 runs: from 6.1 min (54 atoms, 4×4×4 k-mesh) to 12 min (64 atoms, 36 k-points) on 16 vCPUs (AMD EPYC), summing to 26 min.", "Together these used 7.4 vCPU-hours.", "Its runs, timed or not, include those on its reference."]}}